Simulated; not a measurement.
{"formula": "SrRhZn11", "space_group": "C2/m", "property": "optical response and colour of a metal", "method": {"name": "r²SCAN", "program": "dft", "known_error": "In our tests on 21 metals, its reflectance near 633 nm missed the measured one by 4 percentage points in the median, but by 19 to 28 in copper, TiN and AuAl₂, and in an earlier test by 38 in VN."}, "notes": ["The spectrum is that of independent particles, without local fields or spin–orbit coupling. The free electrons' damping isn't calculated, but taken as 0.1 eV. The transitions between bands are smeared by 0.1 eV, and their lifetimes, which would smooth peaks and dips, are left out.", "A reflectance is a flat surface's at normal incidence, and the colour is that of its mirror reflection in daylight. They and ε are means over polarisations. The film is free-standing and has that mean ε, and the sunlight is AM1.5G. The sphere is far smaller than the wavelength, and a value for a range is a mean over photon energy.", "The lowest plasmon is taken as the first energy at which ε₁ rises through zero with an ε₂ under 2, or under 5 if that zero is sharp. The strongest peak of energy loss can lie far higher. Over 8 eV ε₁ often grazes zero, so the plasmon can be many eV wide, and another zero could have counted. Its energy hasn't been tested against measurement."], "structure": {"cell": {"a": 5.07, "b": 12.819, "c": 6.864, "beta": 112.39}, "sites": [["Sr", "2a", 0, 0, 0], ["Rh", "2d", 0, 0.5, 0.5], ["Zn", "2c", 0, 0, 0.5], ["Zn", "4e", 0.25, 0.25, 0], ["Zn", "8j", 0.1127, 0.3837, 0.2315], ["Zn", "8j", 0.1996, 0.1758, 0.36]], "relaxed_in": "r²SCAN", "starting_structure": "a calculated one from the Alexandria database"}, "values": {"unscreened_plasma_energy_of_free_electrons_eV": 4.84, "least_unscreened_plasma_energy_over_polarisations_eV": 3.65, "polarisation_of_plasmon_and_onset": "in the direction in which the crystal conducts best", "lowest_plasmon_eV": 12.16, "interband_onset_eV": null, "reflectance_percent": {"450 nm": 62, "550 nm": 64, "633 nm": 66, "650 nm": 68}, "permittivity_at_633_nm": {"ε1": -11, "ε2": 19}, "interband_ε2": {"0.5 eV": 122, "0.75 eV": 74, "1 eV": 56, "1.25 eV": 40, "1.5 eV": 27, "2 eV": 19, "3 eV": 13, "5 eV": 5.3}, "plasmonic_quality_−ε1/ε2_at_633_nm": 0.57, "colour_CIELAB": {"L*": 84, "a*": 1, "b*": 1, "C*": 2}, "sunlight_absorbed_by_an_opaque_piece_percent": 29, "daylight_through_a_10_nm_film_percent": 21, "width_of_hyperbolic_range_eV": 0.0, "absorption_of_a_small_sphere_in_water_um2_per_um3": {"400 to 700 nm": 14, "700 to 1350 nm": 3.2}, "mean_interband_ε2_from_800_to_2500_nm": 59}, "ground_state": {"method": "r²SCAN", "program": "dft", "energy_above_hull_meV_per_atom": 62, "magnetic_order": "none"}, "notes_on_the_results": {"notes": ["The free electrons' plasma energy is 4.84 eV (5.6 at 5° from a, 5.0 nearly perpendicular to the ab plane and 3.6 along b). The plasmon is given for light polarised in the direction in which the crystal conducts best. With the transitions between bands, the lowest plasmon lies at 12.16 eV, where that polarisation's ε₁ rises through zero and ε₂, with the free electrons' part, is 0.92.", "For light polarised in the direction in which the crystal conducts best, the ε₂ of the transitions between bands is already over 1 at 0.3 eV, the lowest energy that is looked at, so no onset is given. A clear window, in which it stays under 1 just above the plasmon, is looked for only where the plasmon lies under 5 eV.", "At 633 nm, depending on the polarisation, the reflectance runs from 63 to 72%, a contrast of 9 points.", "The absorption of a small sphere of it in water has no strong, clear peak between 0.5 and 5 eV, but rises to 98 μm² per μm³ by 5 eV. The sphere's plasmon needs ε₁ near −3.5 and a small ε₂.", "From 0.61 eV to 0.93 eV, ε₁ is negative for one polarisation and positive for another. But to count as hyperbolic it has to be larger in size than ε₂ in both, and no such range is 0.05 eV wide. Within that stretch it comes nearest at 0.77 eV, where ε is −82 + 81i at 6° from a and 9.0 + 75i along b."]}, "run_times": {"this_property": ["r²SCAN single point with independent-particle optics (13 atoms, 375 k-points, 154 bands, k·p interpolation between the k-points): 39 s on 16 vCPUs (AMD EPYC)."]}}